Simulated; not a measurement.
{"formula": "Sr2GaSbO6", "space_group": "I4/m", "property": "point defect", "of": {"defect": "N on O's site", "site": ["O", "4e", 0, 0, 0.2513]}, "method": {"name": "HSE06 supercell at one k-point, with the atoms held where r²SCAN left them after a search in PBEsol, and corrected for its size", "program": "VASP 6.6.1, with our DFT code for the band gap and the permittivities, and pydefect 0.10.1 for the correction", "known_error": "Only two deep acceptors' levels were checked, which were 0.06 and 0.13 eV deeper than measured."}, "notes": ["VASP then ran HSE06 on three of the defect's structures and on the perfect cell, with the atoms held. Those are the states that were stable in r²SCAN or might become so, and the hybrid hasn't tested any other charge. The valence-band top is the perfect cell's highest level, moved by r²SCAN's step from its k-point to the true top, and the gap of 3.2 eV is HSE06's by our DFT code. These values leave out spin–orbit coupling, which hardly changes the ground state's gap.", "Each charge's spin was chosen at a k-point that splits degenerate levels, and in PBEsol unless another came close there, so a higher one may be the true one. Only the nearest neighbours are listed, so longer bonds may be left out.", "The remaining notes are on the crystal's structure and ground state.", "The gap in r²SCAN is typically 20 to 30% too narrow, by our tests."], "caution": "Some of these results are doubtful; see the notes after them.", "values": {"host_band_gap_eV": 3.23, "stable_charges": [1, 0, -1], "transition_levels": [{"charges": "+1/0", "above_valence_band_eV": 1.23, "below_conduction_band_eV": 2.01}, {"charges": "0/-1", "above_valence_band_eV": 2.14, "below_conduction_band_eV": 1.09}]}, "structure": {"cell": {"a": 5.535, "c": 7.961}, "sites": [["Sr", "4d", 0, 0.5, 0.25], ["Ga", "2a", 0, 0, 0], ["Sb", "2b", 0, 0, 0.5], ["O", "4e", 0, 0, 0.2513], ["O", "8h", 0.2151, 0.2847, 0]], "relaxed_in": "r²SCAN", "starting_structure": "a calculated one from the Materials Project"}, "ground_state": {"method": "r²SCAN", "program": "our DFT code", "energy_above_hull_meV_per_atom": 0, "magnetic_order": "none"}, "notes_on_the_results": {"notes": ["Charges from +1 to −1 were calculated, in a supercell of 60 atoms whose images lie 9.6 Å apart. There, at one mean-value k-point, away from Γ, VASP relaxed ten defect structures with PBEsol, and then, with r²SCAN, the best at each charge that the defect held. A relaxation stops, often at its first step in the second functional, once it is predicted to gain under 4 meV more in the first or 8 meV in the second, and that gain is counted. One that runs out of steps may have up to 50 meV left. The size correction (after Kumagai and Oba) uses a static permittivity of 17.3 to 17.6 by axis. Of two sites it is on the one that is lowest at a charge of −1, by 0.00 eV in PBEsol. Its other charges were started only there, and on another site its levels may differ.", "As the Fermi level rises through the gap, the defect's charge goes from +1 to 0, then −1. (+1/0) lies 1.23 eV above the valence-band top and 2.01 eV below the conduction-band bottom. (0/−1) lies 2.14 eV above the valence-band top and 1.09 eV below the conduction-band bottom.", "Counting from the valence-band top, the study from r²SCAN's energies, in the same gap, has (+1/0) at 1.35 eV; (0/−1) at 2.24 eV.", "At a charge of −1, it has 1 Ga at 1.92 Å, 1 Sb at 1.95 Å and 4 Sr at 2.72 Å, where O had 1 Sb at 1.98 Å, 1 Ga at 2.00 Å and 4 Sr at 2.77 Å. At a charge of 0, with one unpaired electron and 77% of the atoms' spin on one N, it has 1 Ga at 1.99 Å, 1 Sb at 2.03 Å and 4 Sr at 2.79 to 2.82 Å, where O had 1 Sb at 1.98 Å, 1 Ga at 2.00 Å and 4 Sr at 2.77 Å. At a charge of +1, with two unpaired electrons and 75% of the atoms' spin on one N, it has 1 Ga at 2.05 Å, 1 Sb at 2.11 Å and 4 Sr at 2.85 to 2.91 Å, where O had 1 Sb at 1.98 Å, 1 Ga at 2.00 Å and 4 Sr at 2.77 Å.", "HSE06 often makes so wide a gap too narrow, by a few tenths of an eV or, in the widest, by over 2 eV, so levels may lie further from one edge or both than is given, and one just inside the true gap may be missed."]}, "run_times": {"this_property": ["Our DFT code, HSE06 single point with band energies (10 atoms, 4×4×4 k-mesh, bands at 2 k-points): 12 s on 16 vCPUs (AMD EPYC).", "Our DFT code, r²SCAN single point with band energies (10 atoms, 6×6×6 k-mesh, bands at 4 k-points): 12 s on 4 vCPUs (Intel Xeon Platinum 8259CL).", "Our DFT code, r²SCAN DFPT Γ-point phonons, permittivity and Born charges with their ground state (10 atoms, 5×5×5 k-mesh, further k-points of its own for the field's response): 45 s on 4 vCPUs (AMD EPYC 9R45).", "pydefect, finite-size charge corrections, 12 runs: 2 to 4 s each on 4 vCPUs, summing to 31 s.", "Its runs, timed or not, include those on the perfect crystal, and the semilocal search for the defect's structures."]}}